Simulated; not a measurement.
{"formula": "Sr6CuRu2O12", "space_group": "C2/m", "property": "Mössbauer parameters", "of": {"nucleus": "99Ru"}, "method": {"name": "r²SCAN", "program": "dft", "known_error": "In our tests its isomer shifts missed 11 measured ones by 0.06 mm/s on average, of a range of 1.9."}, "notes": ["The parameters are for atoms at rest. Velocities are for the γ ray of 89.4 keV. They are calculated without the U, on the structure and in the magnetic order that r²SCAN+U gave. The coupling is eQVzz, for the excited level's tabulated quadrupole moment Q of +231 mb (Stone, IAEA, INDC(NDS)-0833, 2021).", "The hyperfine field rests on the calculated magnetic order, leaves out its orbital and dipolar parts, which can be as large, and isn't given as a value. In our tests on two oxides, with parallel spins, it was 0.9 and 2.9 times the measured one.", "The isomer shift is against Ru metal, from the density at the nucleus by a straight line that is fitted to the measured shifts of 11 sites. Four of those are complex ions, which we calculated in salts of our own choice. We haven't compared this nucleus's calculated couplings with measured ones.", "The gradients are those of the magnetic state, whose order, uneven filling of the orbitals or slight distortion can give a site a gradient or an asymmetry that the structure's symmetry forbids.", "The gradient at Ru depends on how its open d shell is filled, which spin–orbit coupling, left out here, can change. In our tests on four salts of Fe with nearly degenerate d orbitals, the splittings were mostly 1.6 to 3 times too large.", "The remaining notes are on the crystal's structure and ground state.", "r²SCAN+U can choose the wrong magnetic order, or give one to a crystal that really has none.", "Where Cu is beyond divalent, the gap and the moments can be false: r²SCAN with a U gave both to LaCuO₃, whose films are paramagnetic metals (Wang et al., arXiv:2504.07369, 2025)."], "caution": "The crystal's structure or ground state is in some doubt; see the notes after the results.", "values": {"sites": {"Ru": {"isomer_shift_mm_per_s": 0.06, "quadrupole_coupling_mm_per_s": 0.08, "Vzz_1e21_V_per_m2": 1.02, "asymmetry": 0.65, "Vzz_axis": "towards a neighbouring O", "contact_hyperfine_field_T": null}}}, "structure": {"cell": {"a": 16.726, "b": 5.575, "c": 6.817, "beta": 114.09}, "sites": [["Sr", "4i", 0.1128, 0, 0.7086], ["Sr", "4i", 0.2079, 0, 0.2879], ["Sr", "4i", 0.4522, 0, 0.7169], ["Cu", "2a", 0, 0, 0], ["Ru", "4i", 0.3329, 0, 0.0014], ["O", "4e", 0.25, 0.25, 0], ["O", "4i", 0.0536, 0, 0.3209], ["O", "4i", 0.2788, 0, 0.6808], ["O", "4i", 0.385, 0, 0.3206], ["O", "8j", 0.0879, 0.2615, -0.0006]], "relaxed_in": "r²SCAN+U (U = 3 eV on Cu)", "starting_structure": "a guess, made by putting other elements into another crystal's structure, and relaxing or resizing it with learned potentials"}, "ground_state": {"method": "r²SCAN+U", "program": "dft", "energy_above_hull_meV_per_atom": 0, "magnetic_order": "antiferromagnetic"}, "notes_on_the_results": {"notes": ["At Ru the calculation gives a contact hyperfine field of size 44.2 T.", "By Löwdin's projections, Ru's d orbitals hold 6.01 electrons, and dxy + dx²−y² − (dxz + dyz)/2 − dz² is −0.03, with z along the axis of Vzz. These counts move charge from anions to cations, so they compare only between sites with like neighbours, and to about 0.03 electron. A positive imbalance makes Vzz more positive, but uneven p orbitals, which aren't counted, often outweigh it.", "The remaining notes are on the crystal's structure and ground state.", "The electrons with a U may settle in several states, and this is the lowest that a search found in this cell.", "The crystal has moments on Ru, which has no U, and in our tests on such compounds the gap in r²SCAN+U was typically a third of HSE06's.", "The ground state leaves out spin–orbit coupling, which is strong on Ru, and can change or remove the moments, and with them the order and any gap."]}, "run_times": {"this_property": ["r²SCAN single point, 3 runs (42 atoms, spin-polarised): from 38 s (25 k-points) to 2.5 min (100 k-points) on 16 vCPUs (AMD EPYC), summing to 5.1 min.", "r²SCAN single point with electric field gradients (42 atoms, 100 k-points, spin-polarised): 78 s on 16 vCPUs (AMD EPYC).", "Together these used 1.7 vCPU-hours."]}}